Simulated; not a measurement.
{"formula": "ZnMnAlS4", "space_group": "Imma", "property": "magnetic moments under pressure", "method": {"name": "r²SCAN, from cells of slightly less and more volume with the shape and atoms relaxed, at 0 K", "program": "dft", "known_error": "In our tests of r²SCAN on three strongly magnetic metals, the net moment's fall with pressure was within 12% of the measured one in two of them, but three times too small in YFe₂, and in 29 crystals whose d ln m/d ln V was 1 or more, another meta-GGA found no magnetic order in half, and typically differed by a factor of two in the rest."}, "notes": ["The remaining notes are on the crystal's structure and ground state.", "Without a U, r²SCAN can turn an insulating sulfide or selenide with moments into a metal, as r²SCAN did GaV₄S₈ in our tests, though most such metals had no gap in HSE06 either.", "r²SCAN can give a metal moments that are too large, or that the real one lacks, and can choose the wrong order."], "structure": {"cell": {"a": 7.153, "b": 7.178, "c": 9.914}, "sites": [["Zn", "4e", 0, 0.25, 0.626], ["Mn", "4c", 0.25, 0.25, 0.25], ["Al", "4a", 0, 0, 0], ["S", "8h", 0, 0.0151, 0.2407], ["S", "8i", 0.2291, 0.25, 0.0068]], "relaxed_in": "r²SCAN", "starting_structure": "a calculated one from the Alexandria database"}, "values": {"log_moment_slope_with_log_volume": 0.4, "hydrostatic_bulk_modulus_GPa": 88.4}, "ground_state": {"method": "r²SCAN", "program": "dft", "energy_above_hull_meV_per_atom": 23, "magnetic_order": "ferromagnetic"}, "notes_on_the_results": {"notes": ["With 2% less and more volume (steps of 0.02 in ln V), and the shape and atoms relaxed, in the same magnetic order, the pressure changes by +1.85 and −1.69 GPa, which is a bulk modulus of 88.4 GPa. Each 1% of volume changes a by 0.36%, b by 0.34% and c by 0.31%.", "The integral of the spin density's size, which is 0.63 μB per atom, changes by −0.79% when squeezed and by +0.81% when stretched, so d ln m/d ln V is 0.40. The net moment doesn't change."]}, "run_times": {"this_property": ["r²SCAN relaxation in a fixed cell, 8 runs (14 atoms, 7×7×7 k-mesh, spin-polarised): from 20 s (2 steps) to 34 s (3 steps) on 16 vCPUs (AMD EPYC), summing to 3.7 min."]}}